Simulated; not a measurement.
{"formula": "Cs2KInF6", "space_group": "Fm-3m", "property": "refractive index and optical absorption", "method": {"name": "r²SCAN by independent particles, moved to HSE06's gap, without excitons, local fields, phonons or spin–orbit coupling", "program": "dft", "known_error": "In our tests on 54 crystals with direct gaps over 1.2 eV, it missed the refractive index measured below the gap by 3% on average, while Abbe numbers were about a quarter too high, and absorption near the edge was often only half the measured."}, "notes": ["The onsets rest on HSE06's gap, which is too narrow in such halides, and leave out excitons, which lower a real edge and so take back part of that error. In our tests on five, that gap lay from 1.5 eV under the measured edge of absorption to 0.3 above it.", "The remaining notes are on the crystal's structure and ground state.", "The gap of a halide in r²SCAN is typically 25 to 35% too narrow, by our tests."], "structure": {"cell": {"a": 9.258}, "sites": [["Cs", "8c", 0.25, 0.25, 0.25], ["K", "4a", 0, 0, 0], ["In", "4b", 0.5, 0.5, 0.5], ["F", "24e", 0.2752, 0, 0]], "relaxed_in": "r²SCAN", "starting_structure": "a calculated one from the Materials Project"}, "values": {"refractive_index_at_long_wavelengths": 1.48, "electronic_permittivity": 2.19, "refractive_index_at_589_nm": 1.49, "abbe_number": 87, "onset_of_direct_absorption_at_1_per_μm_eV": 8.22, "onset_above_band_gap_eV": 0.39, "onset_of_direct_absorption_at_10_per_μm_eV": 8.65, "direct_absorption_at_589_nm_per_μm": 0, "efficiency_of_an_ideal_solar_cell_0.5_μm_thick_by_direct_absorption_percent": 0.0}, "ground_state": {"method": "r²SCAN", "program": "dft", "energy_above_hull_meV_per_atom": 0, "magnetic_order": "none"}, "notes_on_the_results": {"notes": ["Every transition is moved up by 1.35 eV, which makes the least direct gap 8.04 eV, as in HSE06. The band gap in HSE06 is 7.82 eV, and without phonons nothing is absorbed between the two.", "The transition across r²SCAN's least direct gap, at Γ, is forbidden or nearly so: its Kane energy 2|p|²/m is under 0.01 eV. The first transition at that point whose mean Kane energy is 1 eV or more lies 0.19 eV higher.", "Up to 15 eV, the mean ε₂, smoothed by 0.1 eV, has peaks of 1.8 at 9.5 eV, 2.6 at 10.9 eV, 2.0 at 11.6 eV and 1.4 at 13.0 eV."]}, "run_times": {"this_property": ["HSE06 single point with band energies (10 atoms, 3×3×3 k-mesh, bands at 3 k-points): 7 s on 16 vCPUs (AMD EPYC).", "r²SCAN single point with independent-particle optics (10 atoms, 5×5×5 k-mesh, 86 bands, k·p interpolation between the k-points): 21 s on 4 vCPUs (Intel Xeon).", "r²SCAN single point with independent-particle optics (10 atoms, 5×5×5 k-mesh, 1 k-point for the optics, 28 empty bands): 6 s on 4 vCPUs (AMD EPYC).", "Together these used 3.7 vCPU-minutes."]}}